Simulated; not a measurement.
{"material": "amorphous Si₀.₈Al₀.₂O₁.₉ on 4H-SiC", "family": "amorphous insulators on GaN and silicon carbide", "design": {"channel": "4H-SiC", "host": "Si", "guest": "Al", "share": 0.2, "nitrogen": 0}, "what": "one periodic stack of amorphous Si₀.₈Al₀.₂O₁.₉ and 4H-SiC(0001), with two interfaces", "formula": "Al8C120H24O88Si152", "method": "Quenched from the melt with the learned potential PET-MAD, and partly relaxed in r²SCAN with the channel's inner planes held. The barriers use this stack's line-up, HSE06 edges for the channel, and dielectric-dependent PBE0 edges for the vibrating glass. The channel is two mirrored halves, whose backs are capped with hydrogen and face each other across a gap.", "check_against_measurements": {"summary": "Barriers for holes were compared with 18 photoemission values from three groups, mostly of simple oxides on GaN. A change of insulator within one group's values was 0.63 eV off, against 1.03 eV for predicting no change, but among the metal oxides alone it was hardly better than predicting no change. Barriers for electrons failed the same check (1.6 eV off, no better than no change), and oxynitrides, the interface's own dipole and the other properties are unchecked.", "properties": {"barrier for holes": {"bar": "missed, with an error in a change of 0.63 eV, where 0.5 was allowed and predicting no change gives 1.03", "least_change_taken_as_resolved": "0.65 eV"}}, "failed": {"barrier for electrons": "an error in a change of 1.63 eV, against a bar of 0.50 and 1.60 for predicting no change"}}, "known_limit": "Against 12 measured cases on GaN and SiC, ten of this method's conduction edges were within about 0.8 eV, as often high as low. MgO's was about 3 eV too low, and that of an oxide of Al and Ti 1.5 eV too high. So a change in the barrier for electrons between insulators was no better than predicting none.", "caveats": ["By our own rule, a cell is partly crystallised if its cations' strongest Bragg peak is over half a perfect crystal's. Glassy ones have 0.15 to 0.4 of it, and some lie between.", "The hybrid's gaps of these glasses can miss those of real films by about 2 eV either way. Silica's is 9.9 eV against a measured 8.9 (Afanas'ev and Stesmans, 2000), and MgO's barriers on GaN are 2.3 eV for holes and 0.1 for electrons, against a measured 1.2 and 2.8 (Supardan and colleagues, 2019)."], "against_photoemission": "This very pair wasn't compared. In the check's SiO₂ on 4H-SiC, the insulator's conduction edge over the channel's valence edge is 0.13 eV above one group's measured value, and the barrier for holes is 0.88 eV above one group's measured value. This design may miss by another amount.", "quench_ps": 13.8, "partly_crystallised": false, "strongest_bragg_peak_of_the_cations": 0.215, "barriers_ev": {"electrons": 2.401, "holes": 3.438}, "r2scan_gap_at_one_k_point_ev": 2.39, "largest_force_left_ev_angstrom": 0.116, "structure_from_learned_potential": {"lattice_angstrom": [[9.228, 5.328, 0.0], [-9.228, 5.328, 0.0], [0.0, 0.0, 46.592]], "sites_fractional": [["Si", 0.9883, 0.4964, 0.5897], ["Si", 0.1653, 0.8449, 0.5904], ["Si", 0.9829, 0.9881, 0.5862], ["Si", 0.172, 0.3382, 0.5887], ["Si", 0.3324, 0.6763, 0.5875], ["Si", 0.3279, 0.1664, 0.5871], ["Si", 0.497, 0.5021, 0.5881], ["Si", 0.6611, 0.8367, 0.5874], ["Si", 0.4993, 0.0034, 0.5864], ["Si", 0.6602, 0.333, 0.587], ["Si", 0.8327, 0.6678, 0.5877], ["Si", 0.8401, 0.1663, 0.5904], ["C", 0.158, 0.6681, 0.578], ["C", 0.3318, 0.0019, 0.5741], ["C", 0.1579, 0.1638, 0.5753], ["C", 0.333, 0.5062, 0.5746], ["C", 0.4971, 0.8363, 0.5725], ["C", 0.4949, 0.334, 0.5742], ["C", 0.6657, 0.6693, 0.5757], ["C", 0.8261, 0.0022, 0.5732], ["C", 0.6711, 0.1701, 0.576], ["C", 0.8288, 0.499, 0.5741], ["C", 0.9987, 0.8312, 0.5738], ["C", 0.0014, 0.3368, 0.5769], ["Si", 0.1643, 0.6669, 0.5351], ["Si", 0.3325, 0.9997, 0.5339], ["Si", 0.1649, 0.1662, 0.5344], ["Si", 0.3335, 0.5013, 0.5341], ["Si", 0.4997, 0.8337, 0.5332], ["Si", 0.4991, 0.3335, 0.5339], ["Si", 0.6665, 0.6672, 0.5344], ["Si", 0.8316, 0.0008, 0.5335], ["Si", 0.6682, 0.1671, 0.5346], ["Si", 0.8332, 0.5, 0.5338], ["Si", 0.0003, 0.8327, 0.5338], ["Si", 0.0001, 0.3341, 0.5348], ["C", 0.1667, 0.5, 0.5207], ["C", 0.3333, 0.8333, 0.5207], ["C", 0.1667, 1.0, 0.5207], ["C", 0.3333, 0.3333, 0.5207], ["C", 0.5, 0.6667, 0.5207], ["C", 0.5, 0.1667, 0.5207], ["C", 0.6667, 0.5, 0.5207], ["C", 0.8333, 0.8333, 0.5207], ["C", 0.6667, 1.0, 0.5207], ["C", 0.8333, 0.3333, 0.5207], ["C", 0.0, 0.6667, 0.5207], ["C", 0.0, 0.1667, 0.5207], ["Si", 0.1667, 0.5, 0.4801], ["Si", 0.3333, 0.8333, 0.4801], ["Si", 0.1667, 1.0, 0.4801], ["Si", 0.3333, 0.3333, 0.4801], ["Si", 0.5, 0.6667, 0.4801], ["Si", 0.5, 0.1667, 0.4801], ["Si", 0.6667, 0.5, 0.4801], ["Si", 0.8333, 0.8333, 0.4801], ["Si", 0.6667, 1.0, 0.4801], ["Si", 0.8333, 0.3333, 0.4801], ["Si", 0.0, 0.6667, 0.4801], ["Si", 0.0, 0.1667, 0.4801], ["C", 0.1667, 0.6667, 0.4666], ["C", 0.3333, 0.0, 0.4666], ["C", 0.1667, 0.1667, 0.4666], ["C", 0.3333, 0.5, 0.4666], ["C", 0.5, 0.8333, 0.4666], ["C", 0.5, 0.3333, 0.4666], ["C", 0.6667, 0.6667, 0.4666], ["C", 0.8333, 0.0, 0.4666], ["C", 0.6667, 0.1667, 0.4666], ["C", 0.8333, 0.5, 0.4666], ["C", 0.0, 0.8333, 0.4666], ["C", 0.0, 0.3333, 0.4666], ["Si", 0.1667, 0.6667, 0.426], ["Si", 0.3333, 0.0, 0.426], ["Si", 0.1667, 0.1667, 0.426], ["Si", 0.3333, 0.5, 0.426], ["Si", 0.5, 0.8333, 0.426], ["Si", 0.5, 0.3333, 0.426], ["Si", 0.6667, 0.6667, 0.426], ["Si", 0.8333, 0.0, 0.426], ["Si", 0.6667, 0.1667, 0.426], ["Si", 0.8333, 0.5, 0.426], ["Si", 0.0, 0.8333, 0.426], ["Si", 0.0, 0.3333, 0.426], ["C", 1.0, 0.5, 0.4127], ["C", 0.1667, 0.8333, 0.4127], ["C", 0.0, 0.0, 0.4127], ["C", 0.1667, 0.3333, 0.4127], ["C", 0.3333, 0.6667, 0.4127], ["C", 0.3333, 0.1667, 0.4127], ["C", 0.5, 0.5, 0.4127], ["C", 0.6667, 0.8333, 0.4127], ["C", 0.5, 1.0, 0.4127], ["C", 0.6667, 0.3333, 0.4127], ["C", 0.8333, 0.6667, 0.4127], ["C", 0.8333, 0.1667, 0.4127], ["Si", 1.0, 0.5, 0.372], ["Si", 0.1667, 0.8333, 0.372], ["Si", 0.0, 0.0, 0.372], ["Si", 0.1667, 0.3333, 0.372], ["Si", 0.3333, 0.6667, 0.372], ["Si", 0.3333, 0.1667, 0.372], ["Si", 0.5, 0.5, 0.372], ["Si", 0.6667, 0.8333, 0.372], ["Si", 0.5, 1.0, 0.372], ["Si", 0.6667, 0.3333, 0.372], ["Si", 0.8333, 0.6667, 0.372], ["Si", 0.8333, 0.1667, 0.372], ["C", 0.1667, 0.6667, 0.3585], ["C", 0.3333, 0.0, 0.3585], ["C", 0.1667, 0.1667, 0.3585], ["C", 0.3333, 0.5, 0.3585], ["C", 0.5, 0.8333, 0.3585], ["C", 0.5, 0.3333, 0.3585], ["C", 0.6667, 0.6667, 0.3585], ["C", 0.8333, 0.0, 0.3585], ["C", 0.6667, 0.1667, 0.3585], ["C", 0.8333, 0.5, 0.3585], ["C", 0.0, 0.8333, 0.3585], ["C", 0.0, 0.3333, 0.3585], ["H", 0.1667, 0.6667, 0.3355], ["H", 0.3333, 0.0, 0.3355], ["H", 0.1667, 0.1667, 0.3355], ["H", 0.3333, 0.5, 0.3355], ["H", 0.5, 0.8333, 0.3355], ["H", 0.5, 0.3333, 0.3355], ["H", 0.6667, 0.6667, 0.3355], ["H", 0.8333, 0.0, 0.3355], ["H", 0.6667, 0.1667, 0.3355], ["H", 0.8333, 0.5, 0.3355], ["H", 0.0, 0.8333, 0.3355], ["H", 0.0, 0.3333, 0.3355], ["Si", 0.0034, 0.5025, 0.9991], ["Si", 0.1696, 0.8396, 0.9985], ["Si", 0.0006, 0.0079, 0.0001], ["Si", 0.1733, 0.341, 0.9984], ["Si", 0.3429, 0.6745, 0.9993], ["Si", 0.3382, 0.1733, 0.9988], ["Si", 0.5053, 0.504, 0.0004], ["Si", 0.6715, 0.8373, 0.0025], ["Si", 0.5049, 0.0002, 0.9989], ["Si", 0.6699, 0.3377, 0.0007], ["Si", 0.8342, 0.6669, 0.0022], ["Si", 0.8346, 0.1755, 0.9982], ["C", 0.1716, 0.672, 0.0116], ["C", 0.3376, 0.0041, 0.0118], ["C", 0.1703, 0.172, 0.0125], ["C", 0.3385, 0.5054, 0.0126], ["C", 0.5039, 0.8374, 0.0149], ["C", 0.5028, 0.3369, 0.0139], ["C", 0.6691, 0.6694, 0.0149], ["C", 0.8358, 0.0079, 0.0135], ["C", 0.6667, 0.1694, 0.0128], ["C", 0.8376, 0.5017, 0.0146], ["C", 0.0021, 0.8385, 0.0125], ["C", 0.0048, 0.3368, 0.0128], ["Si", 0.1676, 0.6677, 0.0532], ["Si", 0.3343, 0.0007, 0.0532], ["Si", 0.1673, 0.168, 0.0535], ["Si", 0.3341, 0.5009, 0.0537], ["Si", 0.5002, 0.834, 0.0546], ["Si", 0.5003, 0.3337, 0.0541], ["Si", 0.6665, 0.6666, 0.0548], ["Si", 0.834, 0.0022, 0.054], ["Si", 0.6664, 0.1669, 0.0536], ["Si", 0.834, 0.4997, 0.0544], ["Si", 0.0007, 0.8345, 0.0538], ["Si", 0.0009, 0.3336, 0.0535], ["C", 0.1667, 0.5, 0.0674], ["C", 0.3333, 0.8333, 0.0674], ["C", 0.1667, 1.0, 0.0674], ["C", 0.3333, 0.3333, 0.0674], ["C", 0.5, 0.6667, 0.0674], ["C", 0.5, 0.1667, 0.0674], ["C", 0.6667, 0.5, 0.0674], ["C", 0.8333, 0.8333, 0.0674], ["C", 0.6667, 1.0, 0.0674], ["C", 0.8333, 0.3333, 0.0674], ["C", 0.0, 0.6667, 0.0674], ["C", 0.0, 0.1667, 0.0674], ["Si", 0.1667, 0.5, 0.1081], ["Si", 0.3333, 0.8333, 0.1081], ["Si", 0.1667, 1.0, 0.1081], ["Si", 0.3333, 0.3333, 0.1081], ["Si", 0.5, 0.6667, 0.1081], ["Si", 0.5, 0.1667, 0.1081], ["Si", 0.6667, 0.5, 0.1081], ["Si", 0.8333, 0.8333, 0.1081], ["Si", 0.6667, 1.0, 0.1081], ["Si", 0.8333, 0.3333, 0.1081], ["Si", 0.0, 0.6667, 0.1081], ["Si", 0.0, 0.1667, 0.1081], ["C", 0.1667, 0.6667, 0.1216], ["C", 0.3333, 0.0, 0.1216], ["C", 0.1667, 0.1667, 0.1216], ["C", 0.3333, 0.5, 0.1216], ["C", 0.5, 0.8333, 0.1216], ["C", 0.5, 0.3333, 0.1216], ["C", 0.6667, 0.6667, 0.1216], ["C", 0.8333, 0.0, 0.1216], ["C", 0.6667, 0.1667, 0.1216], ["C", 0.8333, 0.5, 0.1216], ["C", 0.0, 0.8333, 0.1216], ["C", 0.0, 0.3333, 0.1216], ["Si", 0.1667, 0.6667, 0.1621], ["Si", 0.3333, 0.0, 0.1621], ["Si", 0.1667, 0.1667, 0.1621], ["Si", 0.3333, 0.5, 0.1621], ["Si", 0.5, 0.8333, 0.1621], ["Si", 0.5, 0.3333, 0.1621], ["Si", 0.6667, 0.6667, 0.1621], ["Si", 0.8333, 0.0, 0.1621], ["Si", 0.6667, 0.1667, 0.1621], ["Si", 0.8333, 0.5, 0.1621], ["Si", 0.0, 0.8333, 0.1621], ["Si", 0.0, 0.3333, 0.1621], ["C", 1.0, 0.5, 0.1755], ["C", 0.1667, 0.8333, 0.1755], ["C", 0.0, 0.0, 0.1755], ["C", 0.1667, 0.3333, 0.1755], ["C", 0.3333, 0.6667, 0.1755], ["C", 0.3333, 0.1667, 0.1755], ["C", 0.5, 0.5, 0.1755], ["C", 0.6667, 0.8333, 0.1755], ["C", 0.5, 1.0, 0.1755], ["C", 0.6667, 0.3333, 0.1755], ["C", 0.8333, 0.6667, 0.1755], ["C", 0.8333, 0.1667, 0.1755], ["Si", 1.0, 0.5, 0.2162], ["Si", 0.1667, 0.8333, 0.2162], ["Si", 0.0, 0.0, 0.2162], ["Si", 0.1667, 0.3333, 0.2162], ["Si", 0.3333, 0.6667, 0.2162], ["Si", 0.3333, 0.1667, 0.2162], ["Si", 0.5, 0.5, 0.2162], ["Si", 0.6667, 0.8333, 0.2162], ["Si", 0.5, 1.0, 0.2162], ["Si", 0.6667, 0.3333, 0.2162], ["Si", 0.8333, 0.6667, 0.2162], ["Si", 0.8333, 0.1667, 0.2162], ["C", 0.1667, 0.6667, 0.2297], ["C", 0.3333, 0.0, 0.2297], ["C", 0.1667, 0.1667, 0.2297], ["C", 0.3333, 0.5, 0.2297], ["C", 0.5, 0.8333, 0.2297], ["C", 0.5, 0.3333, 0.2297], ["C", 0.6667, 0.6667, 0.2297], ["C", 0.8333, 0.0, 0.2297], ["C", 0.6667, 0.1667, 0.2297], ["C", 0.8333, 0.5, 0.2297], ["C", 0.0, 0.8333, 0.2297], ["C", 0.0, 0.3333, 0.2297], ["H", 0.1667, 0.6667, 0.2527], ["H", 0.3333, 0.0, 0.2527], ["H", 0.1667, 0.1667, 0.2527], ["H", 0.3333, 0.5, 0.2527], ["H", 0.5, 0.8333, 0.2527], ["H", 0.5, 0.3333, 0.2527], ["H", 0.6667, 0.6667, 0.2527], ["H", 0.8333, 0.0, 0.2527], ["H", 0.6667, 0.1667, 0.2527], ["H", 0.8333, 0.5, 0.2527], ["H", 0.0, 0.8333, 0.2527], ["H", 0.0, 0.3333, 0.2527], ["O", 0.2289, 0.5469, 0.918], ["Si", 0.7975, 0.5074, 0.8954], ["O", 0.5242, 0.2887, 0.7016], ["Si", 0.3854, 0.0796, 0.8246], ["Si", 0.5473, 0.9709, 0.8577], ["Al", 0.3226, 0.1953, 0.9284], ["Al", 0.8851, 0.3051, 0.7727], ["O", 0.5698, 0.5474, 0.7027], ["O", 0.6696, 0.0372, 0.7155], ["O", 0.0292, 0.779, 0.7172], ["Si", 0.4468, 0.8538, 0.8039], ["O", 0.4868, 0.0974, 0.8564], ["O", 0.1692, 0.7783, 0.9089], ["O", 0.613, 0.5946, 0.7993], ["O", 0.8689, 0.6848, 0.77], ["Si", 0.8376, 0.197, 0.7108], ["Al", 0.9383, 0.3182, 0.652], ["Si", 0.3166, 0.6553, 0.8523], ["O", 0.7788, 0.9362, 0.675], ["O", 0.3447, 0.1858, 0.9644], ["O", 0.5873, 0.9585, 0.8249], ["O", 0.1537, 0.6014, 0.8627], ["O", 0.061, 0.136, 0.8047], ["Si", 0.4743, 0.6003, 0.7208], ["O", 0.2292, 0.1639, 0.7144], ["O", 0.9701, 0.1578, 0.7103], ["O", 0.9982, 0.4954, 0.9645], ["O", 0.8263, 0.1954, 0.964], ["O", 0.3036, 0.5236, 0.713], ["O", 0.0919, 0.4038, 0.6719], ["Si", 0.4957, 0.8538, 0.6355], ["O", 0.9142, 0.9254, 0.6172], ["O", 0.8395, 0.7052, 0.8282], ["Al", 0.9143, 0.3474, 0.9411], ["Si", 0.1673, 0.7456, 0.7203], ["O", 0.0153, 0.2898, 0.9213], ["O", 0.3787, 0.6966, 0.9644], ["O", 0.84, 0.1203, 0.7753], ["O", 0.0012, 0.0135, 0.7523], ["O", 0.1848, 0.6675, 0.6911], ["O", 0.9453, 0.8069, 0.9285], ["Si", 0.4798, 0.4802, 0.7799], ["Si", 0.5277, 0.8358, 0.952], ["O", 0.2361, 0.0694, 0.8326], ["Si", 0.6742, 0.5059, 0.9534], ["O", 0.6746, 0.3601, 0.9651], ["O", 0.6962, 0.3604, 0.8769], ["O", 0.5021, 0.9972, 0.6214], ["Si", 0.1032, 0.0963, 0.8391], ["Si", 0.6554, 0.4578, 0.7012], ["Al", 0.4968, 0.9704, 0.7435], ["O", 0.5102, 0.8783, 0.6692], ["O", 0.7569, 0.3487, 0.7846], ["O", 0.4954, 0.8625, 0.7716], ["O", 0.168, 0.8835, 0.6252], ["O", 0.321, 0.0646, 0.672], ["O", 0.1516, 0.0282, 0.9223], ["O", 0.3255, 0.3989, 0.798], ["O", 0.3552, 0.6934, 0.8179], ["Si", 0.183, 0.3885, 0.9293], ["Si", 0.6364, 0.9041, 0.6922], ["O", 0.4699, 0.5759, 0.7545], ["O", 0.6863, 0.5104, 0.9191], ["Si", 0.5877, 0.2694, 0.7771], ["O", 0.1964, 0.3598, 0.9635], ["O", 0.3554, 0.5711, 0.661], ["O", 0.8317, 0.6405, 0.6227], ["Si", 0.1579, 0.3207, 0.7877], ["O", 0.0869, 0.0575, 0.6565], ["Si", 0.9167, 0.0289, 0.7801], ["Si", 0.116, 0.8508, 0.931], ["Si", 0.3557, 0.2097, 0.6905], ["Si", 0.2282, 0.5446, 0.6846], ["O", 0.4157, 0.8183, 0.8677], ["O", 0.6845, 0.0255, 0.8787], ["O", 0.7812, 0.5196, 0.7251], ["O", 0.5285, 0.5038, 0.965], ["O", 0.8127, 0.8737, 0.7935], ["O", 0.7231, 0.7949, 0.8747], ["Si", 0.2148, 0.0332, 0.6445], ["Si", 0.8529, 0.7776, 0.8592], ["O", 0.148, 0.2383, 0.8568], ["O", 0.8121, 0.6442, 0.9677], ["O", 0.3462, 0.9297, 0.8096], ["O", 0.1681, 0.851, 0.9634], ["O", 0.5149, 0.9757, 0.9638], ["O", 0.7485, 0.4889, 0.6708], ["Si", 0.9724, 0.9699, 0.9326], ["O", 0.0661, 0.6205, 0.7454], ["O", 0.3677, 0.544, 0.862], ["O", 0.6611, 0.3468, 0.6221], ["O", 0.8108, 0.2358, 0.6785], ["O", 0.5695, 0.8346, 0.9186], ["O", 0.4972, 0.2187, 0.8076], ["O", 0.1986, 0.3555, 0.6236], ["O", 0.2846, 0.3296, 0.9122], ["Si", 0.5227, 0.2512, 0.8779], ["O", 0.456, 0.1877, 0.9087], ["O", 0.8731, 0.6601, 0.8784], ["O", 0.4393, 0.3199, 0.8625], ["O", 0.1607, 0.2851, 0.7542], ["O", 0.9246, 0.4824, 0.9099], ["O", 0.4838, 0.4936, 0.6231], ["O", 0.6657, 0.8363, 0.9675], ["Al", 0.3123, 0.37, 0.8719], ["O", 0.3466, 0.324, 0.6684], ["Si", 0.7081, 0.9065, 0.8968], ["Si", 0.3442, 0.4315, 0.6449], ["Al", 0.9089, 0.0087, 0.6486], ["O", 0.537, 0.1375, 0.7555], ["O", 0.8819, 0.1671, 0.6263], ["Si", 0.7882, 0.4885, 0.6382], ["O", 0.3254, 0.8749, 0.7278], ["O", 0.8709, 0.3119, 0.735], ["O", 0.3194, 0.1615, 0.6216], ["O", 0.5266, 0.3733, 0.7649], ["O", 0.6329, 0.8421, 0.622], ["O", 0.9798, 0.9482, 0.854], ["O", 0.3488, 0.7176, 0.6217], ["Al", 0.1226, 0.6016, 0.8992], ["Si", 0.0912, 0.1539, 0.731], ["O", 0.5588, 0.7723, 0.7144], ["Si", 0.7835, 0.7092, 0.7964], ["Si", 0.9267, 0.6473, 0.7406], ["O", 0.9342, 0.4619, 0.6281], ["O", 0.9916, 0.0225, 0.9651], ["O", 0.8615, 0.9934, 0.9138], ["O", 0.0534, 0.3841, 0.7921]]}, "structure_after_r2scan": {"lattice_angstrom": [[9.228, 5.328, 0.0], [-9.228, 5.328, 0.0], [0.0, 0.0, 46.592]], "sites_fractional": [["Si", 0.9885, 0.4934, 0.5898], ["Si", 0.1663, 0.8351, 0.5896], ["Si", 0.9881, 0.9962, 0.5879], ["Si", 0.1693, 0.3336, 0.5884], ["Si", 0.3334, 0.6712, 0.5876], ["Si", 0.3207, 0.1565, 0.5879], ["Si", 0.4944, 0.4962, 0.5884], ["Si", 0.6614, 0.8335, 0.5868], ["Si", 0.499, 0.9997, 0.5866], ["Si", 0.6587, 0.3305, 0.5872], ["Si", 0.831, 0.6652, 0.5879], ["Si", 0.8334, 0.1665, 0.589], ["C", 0.159, 0.6629, 0.5773], ["C", 0.3309, 0.9972, 0.5742], ["C", 0.1588, 0.1634, 0.5746], ["C", 0.3321, 0.5024, 0.5747], ["C", 0.497, 0.8334, 0.5725], ["C", 0.4909, 0.3276, 0.5751], ["C", 0.6639, 0.6648, 0.5757], ["C", 0.8267, 0.9994, 0.5737], ["C", 0.6661, 0.1678, 0.5751], ["C", 0.8287, 0.4978, 0.5744], ["C", 0.998, 0.8323, 0.5755], ["C", 0.0006, 0.3349, 0.5761], ["Si", 0.1646, 0.6655, 0.535], ["Si", 0.3328, 0.9993, 0.534], ["Si", 0.165, 0.166, 0.5342], ["Si", 0.3333, 0.5007, 0.5342], ["Si", 0.4997, 0.8334, 0.5332], ["Si", 0.4978, 0.3318, 0.5343], ["Si", 0.6661, 0.6662, 0.5344], ["Si", 0.832, 0.0003, 0.5339], ["Si", 0.6668, 0.1667, 0.5343], ["Si", 0.8332, 0.4997, 0.534], ["Si", 1.0, 0.8332, 0.5345], ["Si", 0.0005, 0.3341, 0.5347], ["C", 0.1667, 0.5, 0.5207], ["C", 0.3333, 0.8333, 0.5207], ["C", 0.1667, 1.0, 0.5207], ["C", 0.3333, 0.3333, 0.5207], ["C", 0.5, 0.6667, 0.5207], ["C", 0.5, 0.1667, 0.5207], ["C", 0.6667, 0.5, 0.5207], ["C", 0.8333, 0.8333, 0.5207], ["C", 0.6667, 1.0, 0.5207], ["C", 0.8333, 0.3333, 0.5207], ["C", 0.0, 0.6667, 0.5207], ["C", 0.0, 0.1667, 0.5207], ["Si", 0.1667, 0.5, 0.4801], ["Si", 0.3333, 0.8333, 0.4801], ["Si", 0.1667, 1.0, 0.4801], ["Si", 0.3333, 0.3333, 0.4801], ["Si", 0.5, 0.6667, 0.4801], ["Si", 0.5, 0.1667, 0.4801], ["Si", 0.6667, 0.5, 0.4801], ["Si", 0.8333, 0.8333, 0.4801], ["Si", 0.6667, 1.0, 0.4801], ["Si", 0.8333, 0.3333, 0.4801], ["Si", 0.0, 0.6667, 0.4801], ["Si", 0.0, 0.1667, 0.4801], ["C", 0.1667, 0.6667, 0.4666], ["C", 0.3333, 0.0, 0.4666], ["C", 0.1667, 0.1667, 0.4666], ["C", 0.3333, 0.5, 0.4666], ["C", 0.5, 0.8333, 0.4666], ["C", 0.5, 0.3333, 0.4666], ["C", 0.6667, 0.6667, 0.4666], ["C", 0.8333, 0.0, 0.4666], ["C", 0.6667, 0.1667, 0.4666], ["C", 0.8333, 0.5, 0.4666], ["C", 0.0, 0.8333, 0.4666], ["C", 0.0, 0.3333, 0.4666], ["Si", 0.1667, 0.6667, 0.426], ["Si", 0.3333, 0.0, 0.426], ["Si", 0.1667, 0.1667, 0.426], ["Si", 0.3333, 0.5, 0.426], ["Si", 0.5, 0.8333, 0.426], ["Si", 0.5, 0.3333, 0.426], ["Si", 0.6667, 0.6667, 0.426], ["Si", 0.8333, 0.0, 0.426], ["Si", 0.6667, 0.1667, 0.426], ["Si", 0.8333, 0.5, 0.426], ["Si", 0.0, 0.8333, 0.426], ["Si", 0.0, 0.3333, 0.426], ["C", 1.0, 0.5, 0.4127], ["C", 0.1667, 0.8333, 0.4127], ["C", 0.0, 0.0, 0.4127], ["C", 0.1667, 0.3333, 0.4127], ["C", 0.3333, 0.6667, 0.4127], ["C", 0.3333, 0.1667, 0.4127], ["C", 0.5, 0.5, 0.4127], ["C", 0.6667, 0.8333, 0.4127], ["C", 0.5, 1.0, 0.4127], ["C", 0.6667, 0.3333, 0.4127], ["C", 0.8333, 0.6667, 0.4127], ["C", 0.8333, 0.1667, 0.4127], ["Si", 1.0, 0.5, 0.372], ["Si", 0.1667, 0.8333, 0.372], ["Si", 0.0, 0.0, 0.372], ["Si", 0.1667, 0.3333, 0.372], ["Si", 0.3333, 0.6667, 0.372], ["Si", 0.3333, 0.1667, 0.372], ["Si", 0.5, 0.5, 0.372], ["Si", 0.6667, 0.8333, 0.372], ["Si", 0.5, 1.0, 0.372], ["Si", 0.6667, 0.3333, 0.372], ["Si", 0.8333, 0.6667, 0.372], ["Si", 0.8333, 0.1667, 0.372], ["C", 0.1667, 0.6667, 0.3585], ["C", 0.3333, 0.0, 0.3585], ["C", 0.1667, 0.1667, 0.3585], ["C", 0.3333, 0.5, 0.3585], ["C", 0.5, 0.8333, 0.3585], ["C", 0.5, 0.3333, 0.3585], ["C", 0.6667, 0.6667, 0.3585], ["C", 0.8333, 0.0, 0.3585], ["C", 0.6667, 0.1667, 0.3585], ["C", 0.8333, 0.5, 0.3585], ["C", 0.0, 0.8333, 0.3585], ["C", 0.0, 0.3333, 0.3585], ["H", 0.1667, 0.6667, 0.3355], ["H", 0.3333, 0.0, 0.3355], ["H", 0.1667, 0.1667, 0.3355], ["H", 0.3333, 0.5, 0.3355], ["H", 0.5, 0.8333, 0.3355], ["H", 0.5, 0.3333, 0.3355], ["H", 0.6667, 0.6667, 0.3355], ["H", 0.8333, 0.0, 0.3355], ["H", 0.6667, 0.1667, 0.3355], ["H", 0.8333, 0.5, 0.3355], ["H", 0.0, 0.8333, 0.3355], ["H", 0.0, 0.3333, 0.3355], ["Si", 0.0034, 0.4979, 0.9993], ["Si", 0.1693, 0.8338, 0.999], ["Si", 0.0007, 0.0023, 0.0002], ["Si", 0.1739, 0.3361, 0.9989], ["Si", 0.3426, 0.6702, 0.9996], ["Si", 0.338, 0.168, 0.9991], ["Si", 0.5052, 0.4999, 0.0003], ["Si", 0.6718, 0.8337, 0.0028], ["Si", 0.5049, 0.996, 0.999], ["Si", 0.6694, 0.3331, 0.0012], ["Si", 0.8335, 0.6623, 0.0022], ["Si", 0.835, 0.1707, 0.9987], ["C", 0.1713, 0.6676, 0.0118], ["C", 0.3372, 0.9994, 0.0119], ["C", 0.1701, 0.1673, 0.0126], ["C", 0.3385, 0.5017, 0.0127], ["C", 0.504, 0.8338, 0.015], ["C", 0.5021, 0.333, 0.014], ["C", 0.6691, 0.666, 0.0149], ["C", 0.8368, 0.0039, 0.0135], ["C", 0.6668, 0.1653, 0.013], ["C", 0.838, 0.4982, 0.0146], ["C", 0.0019, 0.8338, 0.0125], ["C", 0.0055, 0.333, 0.013], ["Si", 0.1676, 0.6668, 0.0533], ["Si", 0.3344, 0.9999, 0.0533], ["Si", 0.1671, 0.1671, 0.0535], ["Si", 0.3343, 0.5004, 0.0537], ["Si", 0.5002, 0.8335, 0.0546], ["Si", 0.5, 0.3331, 0.0541], ["Si", 0.6664, 0.666, 0.0547], ["Si", 0.8342, 0.0016, 0.054], ["Si", 0.6663, 0.1661, 0.0537], ["Si", 0.8343, 0.4993, 0.0544], ["Si", 0.0004, 0.8335, 0.0537], ["Si", 0.001, 0.3329, 0.0535], ["C", 0.1667, 0.5, 0.0674], ["C", 0.3333, 0.8333, 0.0674], ["C", 0.1667, 1.0, 0.0674], ["C", 0.3333, 0.3333, 0.0674], ["C", 0.5, 0.6667, 0.0674], ["C", 0.5, 0.1667, 0.0674], ["C", 0.6667, 0.5, 0.0674], ["C", 0.8333, 0.8333, 0.0674], ["C", 0.6667, 1.0, 0.0674], ["C", 0.8333, 0.3333, 0.0674], ["C", 0.0, 0.6667, 0.0674], ["C", 0.0, 0.1667, 0.0674], ["Si", 0.1667, 0.5, 0.1081], ["Si", 0.3333, 0.8333, 0.1081], ["Si", 0.1667, 1.0, 0.1081], ["Si", 0.3333, 0.3333, 0.1081], ["Si", 0.5, 0.6667, 0.1081], ["Si", 0.5, 0.1667, 0.1081], ["Si", 0.6667, 0.5, 0.1081], ["Si", 0.8333, 0.8333, 0.1081], ["Si", 0.6667, 1.0, 0.1081], ["Si", 0.8333, 0.3333, 0.1081], ["Si", 0.0, 0.6667, 0.1081], ["Si", 0.0, 0.1667, 0.1081], ["C", 0.1667, 0.6667, 0.1216], ["C", 0.3333, 0.0, 0.1216], ["C", 0.1667, 0.1667, 0.1216], ["C", 0.3333, 0.5, 0.1216], ["C", 0.5, 0.8333, 0.1216], ["C", 0.5, 0.3333, 0.1216], ["C", 0.6667, 0.6667, 0.1216], ["C", 0.8333, 0.0, 0.1216], ["C", 0.6667, 0.1667, 0.1216], ["C", 0.8333, 0.5, 0.1216], ["C", 0.0, 0.8333, 0.1216], ["C", 0.0, 0.3333, 0.1216], ["Si", 0.1667, 0.6667, 0.1621], ["Si", 0.3333, 0.0, 0.1621], ["Si", 0.1667, 0.1667, 0.1621], ["Si", 0.3333, 0.5, 0.1621], ["Si", 0.5, 0.8333, 0.1621], ["Si", 0.5, 0.3333, 0.1621], ["Si", 0.6667, 0.6667, 0.1621], ["Si", 0.8333, 0.0, 0.1621], ["Si", 0.6667, 0.1667, 0.1621], ["Si", 0.8333, 0.5, 0.1621], ["Si", 0.0, 0.8333, 0.1621], ["Si", 0.0, 0.3333, 0.1621], ["C", 1.0, 0.5, 0.1755], ["C", 0.1667, 0.8333, 0.1755], ["C", 0.0, 0.0, 0.1755], ["C", 0.1667, 0.3333, 0.1755], ["C", 0.3333, 0.6667, 0.1755], ["C", 0.3333, 0.1667, 0.1755], ["C", 0.5, 0.5, 0.1755], ["C", 0.6667, 0.8333, 0.1755], ["C", 0.5, 1.0, 0.1755], ["C", 0.6667, 0.3333, 0.1755], ["C", 0.8333, 0.6667, 0.1755], ["C", 0.8333, 0.1667, 0.1755], ["Si", 1.0, 0.5, 0.2162], ["Si", 0.1667, 0.8333, 0.2162], ["Si", 0.0, 0.0, 0.2162], ["Si", 0.1667, 0.3333, 0.2162], ["Si", 0.3333, 0.6667, 0.2162], ["Si", 0.3333, 0.1667, 0.2162], ["Si", 0.5, 0.5, 0.2162], ["Si", 0.6667, 0.8333, 0.2162], ["Si", 0.5, 1.0, 0.2162], ["Si", 0.6667, 0.3333, 0.2162], ["Si", 0.8333, 0.6667, 0.2162], ["Si", 0.8333, 0.1667, 0.2162], ["C", 0.1667, 0.6667, 0.2297], ["C", 0.3333, 0.0, 0.2297], ["C", 0.1667, 0.1667, 0.2297], ["C", 0.3333, 0.5, 0.2297], ["C", 0.5, 0.8333, 0.2297], ["C", 0.5, 0.3333, 0.2297], ["C", 0.6667, 0.6667, 0.2297], ["C", 0.8333, 0.0, 0.2297], ["C", 0.6667, 0.1667, 0.2297], ["C", 0.8333, 0.5, 0.2297], ["C", 0.0, 0.8333, 0.2297], ["C", 0.0, 0.3333, 0.2297], ["H", 0.1667, 0.6667, 0.2527], ["H", 0.3333, 0.0, 0.2527], ["H", 0.1667, 0.1667, 0.2527], ["H", 0.3333, 0.5, 0.2527], ["H", 0.5, 0.8333, 0.2527], ["H", 0.5, 0.3333, 0.2527], ["H", 0.6667, 0.6667, 0.2527], ["H", 0.8333, 0.0, 0.2527], ["H", 0.6667, 0.1667, 0.2527], ["H", 0.8333, 0.5, 0.2527], ["H", 0.0, 0.8333, 0.2527], ["H", 0.0, 0.3333, 0.2527], ["O", 0.2333, 0.5295, 0.918], ["Si", 0.7961, 0.4817, 0.8961], ["O", 0.5297, 0.2734, 0.7003], ["Si", 0.3864, 0.0453, 0.8245], ["Si", 0.5489, 0.941, 0.8575], ["Al", 0.3244, 0.1745, 0.9287], ["Al", 0.8882, 0.2692, 0.7727], ["O", 0.5706, 0.5289, 0.7024], ["O", 0.6775, 0.9989, 0.7166], ["O", 0.0275, 0.749, 0.7197], ["Si", 0.4477, 0.8189, 0.8041], ["O", 0.4866, 0.0657, 0.8566], ["O", 0.1693, 0.7573, 0.9094], ["O", 0.6077, 0.5613, 0.7983], ["O", 0.8684, 0.6452, 0.772], ["Si", 0.8406, 0.161, 0.7106], ["Al", 0.9216, 0.2964, 0.6519], ["Si", 0.3171, 0.6246, 0.8528], ["O", 0.7688, 0.8667, 0.6783], ["O", 0.3446, 0.1753, 0.9647], ["O", 0.5883, 0.9262, 0.8248], ["O", 0.1555, 0.5772, 0.863], ["O", 0.0632, 0.0989, 0.8038], ["Si", 0.46, 0.5632, 0.7204], ["O", 0.2362, 0.135, 0.7132], ["O", 0.9737, 0.1208, 0.7086], ["O", 0.9998, 0.4867, 0.9647], ["O", 0.8275, 0.1871, 0.9644], ["O", 0.2885, 0.48, 0.7128], ["O", 0.0778, 0.3819, 0.6713], ["Si", 0.5038, 0.8459, 0.635], ["O", 0.9523, 0.978, 0.6215], ["O", 0.8249, 0.6682, 0.8294], ["Al", 0.9213, 0.3362, 0.9417], ["Si", 0.1649, 0.7148, 0.7223], ["O", 0.0191, 0.2735, 0.922], ["O", 0.379, 0.6906, 0.9647], ["O", 0.8422, 0.0843, 0.7753], ["O", 0.0032, 0.9779, 0.7512], ["O", 0.1849, 0.6428, 0.6927], ["O", 0.9462, 0.7886, 0.9285], ["Si", 0.4777, 0.4416, 0.7792], ["Si", 0.5279, 0.8291, 0.9523], ["O", 0.2372, 0.035, 0.8326], ["Si", 0.6726, 0.496, 0.9534], ["O", 0.6721, 0.3516, 0.9657], ["O", 0.6949, 0.3317, 0.8782], ["O", 0.5043, 0.9878, 0.6217], ["Si", 0.1038, 0.062, 0.8385], ["Si", 0.6592, 0.4417, 0.7007], ["Al", 0.4979, 0.9323, 0.744], ["O", 0.5216, 0.8637, 0.669], ["O", 0.7601, 0.3134, 0.7845], ["O", 0.4976, 0.8255, 0.772], ["O", 0.1793, 0.8502, 0.6249], ["O", 0.3465, 0.0525, 0.67], ["O", 0.1528, 0.0092, 0.9224], ["O", 0.3254, 0.3572, 0.7977], ["O", 0.3564, 0.6597, 0.8184], ["Si", 0.1875, 0.3716, 0.9295], ["Si", 0.6315, 0.8644, 0.693], ["O", 0.4594, 0.5318, 0.7537], ["O", 0.6862, 0.4917, 0.9192], ["Si", 0.591, 0.2335, 0.7768], ["O", 0.2001, 0.3504, 0.964], ["O", 0.3474, 0.5469, 0.662], ["O", 0.8294, 0.645, 0.6237], ["Si", 0.1586, 0.2821, 0.7871], ["O", 0.08, 0.9515, 0.6653], ["Si", 0.9191, 0.9928, 0.7792], ["Si", 0.1163, 0.8316, 0.9312], ["Si", 0.3626, 0.1894, 0.6887], ["Si", 0.2176, 0.5142, 0.685], ["O", 0.4201, 0.7879, 0.8679], ["O", 0.6881, 0.0018, 0.8779], ["O", 0.7784, 0.4915, 0.7258], ["O", 0.5282, 0.4973, 0.9648], ["O", 0.8146, 0.8386, 0.7928], ["O", 0.7235, 0.7694, 0.8762], ["Si", 0.2198, 0.9906, 0.6456], ["Si", 0.8489, 0.7479, 0.8599], ["O", 0.1478, 0.2035, 0.8564], ["O", 0.8087, 0.6358, 0.9677], ["O", 0.3469, 0.8947, 0.8097], ["O", 0.1684, 0.8382, 0.9636], ["O", 0.5146, 0.969, 0.9638], ["O", 0.7592, 0.4839, 0.6711], ["Si", 0.9743, 0.952, 0.9329], ["O", 0.0628, 0.5842, 0.7464], ["O", 0.3647, 0.5111, 0.8626], ["O", 0.6636, 0.3496, 0.6223], ["O", 0.8048, 0.1993, 0.6795], ["O", 0.5707, 0.822, 0.919], ["O", 0.5004, 0.1823, 0.8073], ["O", 0.1954, 0.3404, 0.6233], ["O", 0.2849, 0.3071, 0.9123], ["Si", 0.5215, 0.2202, 0.8784], ["O", 0.4534, 0.1574, 0.9091], ["O", 0.8742, 0.6336, 0.8788], ["O", 0.4376, 0.2876, 0.8627], ["O", 0.1606, 0.2474, 0.7535], ["O", 0.9258, 0.4615, 0.9105], ["O", 0.4809, 0.4818, 0.6235], ["O", 0.6661, 0.8319, 0.9678], ["Al", 0.3097, 0.337, 0.8719], ["O", 0.339, 0.2984, 0.6674], ["Si", 0.7095, 0.8854, 0.8974], ["Si", 0.3392, 0.4119, 0.6445], ["Al", 0.9135, 0.9206, 0.656], ["O", 0.5432, 0.1019, 0.7552], ["O", 0.8519, 0.1784, 0.6233], ["Si", 0.7946, 0.4903, 0.6378], ["O", 0.3215, 0.8437, 0.7305], ["O", 0.8786, 0.2759, 0.7351], ["O", 0.2861, 0.1253, 0.6221], ["O", 0.5291, 0.3371, 0.7649], ["O", 0.6411, 0.8349, 0.6219], ["O", 0.9785, 0.9153, 0.8534], ["O", 0.357, 0.7067, 0.6221], ["Al", 0.1246, 0.5815, 0.8994], ["Si", 0.095, 0.1186, 0.7298], ["O", 0.5309, 0.7359, 0.7149], ["Si", 0.779, 0.673, 0.7969], ["Si", 0.9248, 0.613, 0.742], ["O", 0.9387, 0.4678, 0.6281], ["O", 0.9923, 0.0082, 0.965], ["O", 0.8634, 0.9749, 0.9139], ["O", 0.0559, 0.347, 0.792]]}, "definitions": "The barrier for holes is the channel's valence edge less the insulator's, and that for electrons is the insulator's conduction edge less the channel's. By our own rule, the glass's valence edge passes over one filled level for every 20 anions, which in oxides usually puts it 0.2 to 0.7 eV under the highest, and with nitrogen can put it further. Its conduction edge passes over up to as many empty levels that are spread over fewer than ten atoms.", "run_times": ["r²SCAN and HSE06 on the channel's crystal (8 atoms): 8 s on 16 vCPUs (Intel Xeon).", "melt, quench and vibrations of the glass with PET-MAD, 6 runs (116 atoms): 2,184 to 2,346 s each on 4 vCPUs (AMD EPYC).", "r²SCAN relaxation of the glass in the DFT code, 6 runs (116 atoms): 107 to 225 s each on 16 vCPUs (AMD EPYC, Intel Xeon).", "levels of the glass in the DFT code, once with HSE06 and twice with dielectric-dependent PBE0, 6 runs (116 atoms): 189 to 423 s each on 16 vCPUs (AMD EPYC).", "melt and quench of the insulator on the channel with PET-MAD, 10 runs (296 atoms): 712 to 4,034 s each on 16 vCPUs (AMD EPYC, Intel Xeon).", "r²SCAN relaxation of the stack in the DFT code, 10 runs (392 atoms): 170 to 347 s each on 16 vCPUs (AMD EPYC, Intel Xeon)."]}